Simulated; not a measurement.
{"formula": "Pd2MnIn", "space_group": "P4/mmm", "property": "electric field gradients and quadrupole couplings", "method": {"name": "r²SCAN", "program": "our DFT code", "known_error": "In our tests on 74 crystals, none a known magnet or with a U, 83 quadrupole couplings lay typically 10% from the measured ones, but small ones can be far off, and in four salts with nearly degenerate d orbitals Fe's Mössbauer splittings were mostly 1.6 to 3 times too large."}, "notes": ["The gradients are for atoms at rest. Vzz is the tensor's principal value of largest size. A coupling is the size of eQVzz/h, for the isotope's tabulated quadrupole moment Q (Stone, IAEA, INDC(NDS)-0833, 2021).", "Spin–orbit coupling is left out, which can move the gradients at and beside In. In our tests it moved some heavy elements' by next to nothing, and Bi's in Bi₂Se₃ by over half.", "The gradient at Pd is what is left of large parts that cancel. In our repeats of gradients over 0.3 × 10²¹ V/m² that passed our other checks, our DFT code's and VASP's sizes differed by over a quarter at 3 of 36 sites of Pd and 12 of 55 of Pt.", "The gradients are those of the magnetic state, whose order, uneven filling of the orbitals or slight distortion can give a site a gradient or an asymmetry that the structure's symmetry forbids. Where it makes a site's atoms differ, the largest is given. An NQR line leaves out the hyperfine field of that order, which would split it.", "The remaining notes are on the crystal's structure and ground state.", "r²SCAN can give a metal moments that are too large, or that the real one lacks, and can choose the wrong order."], "caution": "Some of these results are doubtful; see the notes after them.", "structure": {"cell": {"a": 4.531, "c": 3.172}, "sites": [["Pd", "2e", 0, 0.5, 0.5], ["Mn", "1a", 0, 0, 0], ["In", "1c", 0.5, 0.5, 0]], "relaxed_in": "r²SCAN", "starting_structure": "a calculated one from the Open Quantum Materials Database"}, "values": {"sites": {"Pd": {"Vzz_1e21_V_per_m2": 1.08, "asymmetry": 0.08, "isotope": "105Pd", "quadrupole_coupling_size_MHz": 17.2, "highest_NQR_line_MHz": 5.14}, "Mn": {"Vzz_1e21_V_per_m2": 0.51, "asymmetry": 0.0, "isotope": "55Mn", "quadrupole_coupling_size_MHz": 4.08, "highest_NQR_line_MHz": 1.22}, "In": {"Vzz_1e21_V_per_m2": 4.29, "asymmetry": 0.0, "Vzz_axis": "along c", "isotope": "115In", "quadrupole_coupling_size_MHz": 80.1, "highest_NQR_line_MHz": 13.3}}}, "ground_state": {"method": "r²SCAN", "program": "our DFT code", "energy_above_hull_meV_per_atom": 25, "magnetic_order": "antiferromagnetic"}, "notes_on_the_results": {"notes": ["By Löwdin's projections, In's p orbital along the axis of Vzz holds 0.72 electrons, and the two across it 0.89 each on average. These counts move charge from anions to cations, so they compare only between sites with like neighbours, and to about 0.03 electron. In our tests an imbalance of under 0.2 electron followed the gradient poorly.", "At Pd and Mn, a coarser mesh of k-points may change the gradient by up to a quarter, or by 0.04 × 10²¹ V/m² where it is small.", "The remaining notes are on the crystal's structure and ground state.", "The crystal lies 25 meV per atom above another structure of this formula, one from the Materials Project in space group Fm-3m."]}, "run_times": {"this_property": ["Our DFT code, r²SCAN single point with electric field gradients, 2 runs (8 atoms, spin-polarised): 30 s (1,372 k-points) and 35 s (2,916 k-points) on 16 vCPUs (Intel Xeon).", "Our DFT code, r²SCAN single point (8 atoms, 640 k-points, spin-polarised): 60 s on 4 vCPUs (Intel Xeon).", "Together these used 21 vCPU-minutes."]}}